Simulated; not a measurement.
{"formula": "LaPd2AlSn", "space_group": "P4/nmm", "property": "orbital make-up of the electronic states", "method": {"name": "r²SCAN, with Löwdin's projections of the states", "program": "our DFT code", "known_error": "In our tests on 61 crystals, our DFT code and VASP agreed within 0.05 eV on a centre and 1 point on a share nine times in ten, but another choice of orbitals often changes a share by 10 to 60% of itself, and typically moves a centre by 0.1 eV, or by 0.3 for an early metal's d and 0.7 for a metal's p."}, "notes": ["Our DFT code projects the states on free atoms' orbitals, made orthogonal by Löwdin's method, and our own script averages over energy, so counts and shares are approximate.", "A shell's centre is the mean energy of the middle 80% of its filled states, over all its element's atoms, and its marks are the means around their 10% and 90% points. Its count includes its share of the bonds, so a formally empty shell has one too.", "Energies are from the Fermi level, and states are counted down to −12 eV, or −17 for La 5d, Al 3p, Sn 5s and Sn 5p. A shell may have gaps between its marks, so its centre is a mean and needn't be a level. Weight in a distant band can pull a mark far out, and the centre too.", "Densities of states are of both spins, and are converged to about 5%, except beside narrow peaks and in dips. Those at the Fermi level are averaged over about 0.1 eV, so beside a steep edge they take in its tail.", "The rest of the states lies in shells that aren't named, such as most elements' outer s, or in no orbital, as between the atoms. Most metals' empty p shells aren't projected on, so their neighbours' counts and shares take in part of that weight.", "The d shell of La is wide enough to take in part of the neighbours' states, so its weight in the filled states and at the Fermi level can be too high.", "The f shell of La is empty in the free atom, so its count is mixed in from other states, and its weight in the filled states and at the Fermi level depends much on the projection.", "These states are calculated without spin–orbit coupling, which would split Sn 5p."], "structure": {"origin_choice": 2, "cell": {"a": 4.563, "c": 10.176}, "sites": [["La", "2c", 0.25, 0.25, 0.2403], ["Pd", "2a", 0.75, 0.25, 0], ["Pd", "2c", 0.25, 0.25, 0.6487], ["Al", "2c", 0.25, 0.25, 0.8911], ["Sn", "2b", 0.75, 0.25, 0.5]], "relaxed_in": "r²SCAN", "starting_structure": "a calculated one from the Open Quantum Materials Database"}, "values": {"filled_shells": {"La 5d": {"electrons_per_atom": 2.0, "centre_eV": -2.47, "lower_mark_eV": -6.3, "upper_mark_eV": -0.3}, "La 4f": {"electrons_per_atom": 0.2, "centre_eV": -1.87, "lower_mark_eV": -4.6, "upper_mark_eV": -0.2}, "Pd 4d": {"electrons_per_atom": 9.3, "centre_eV": -3.57, "lower_mark_eV": -4.8, "upper_mark_eV": -2.3}, "Al 3p": {"electrons_per_atom": 2.1, "centre_eV": -2.63, "lower_mark_eV": -4.9, "upper_mark_eV": -0.4}, "Sn 5s": {"electrons_per_atom": 1.4, "centre_eV": -7.61, "lower_mark_eV": -9.9, "upper_mark_eV": -2.0}, "Sn 5p": {"electrons_per_atom": 2.6, "centre_eV": -3.12, "lower_mark_eV": -6.7, "upper_mark_eV": -0.6}}, "states_at_the_fermi_level_per_eV_per_atom": 0.59, "mean_states_per_eV_per_atom_in_ranges_from_the_fermi_level": {"−1.5 to 0 eV": 0.52, "−0.3 to 0 eV": 0.47, "0 to 0.3 eV": 0.6, "0 to 1.5 eV": 0.52}, "shares_at_the_fermi_level_percent": {"La 5d": 30, "Al 3p": 28, "Pd 4d": 15, "Sn 5p": 12, "La 4f": 3, "Sn 5s": 2, "the rest": 9}, "states_at_the_fermi_level_per_eV_per_atom_of_its_element": {"La 5d": 0.89, "La 4f": 0.083, "Pd 4d": 0.22, "Al 3p": 0.83, "Sn 5s": 0.065, "Sn 5p": 0.36}}, "ground_state": {"method": "r²SCAN", "program": "our DFT code", "energy_above_hull_meV_per_atom": 95, "magnetic_order": "none"}, "notes_on_the_results": {"notes": ["Within 1.5 eV of the Fermi level the density of states, per eV and atom and averaged over about 0.1 eV, is highest (0.72) at −1.15 eV. It stays above half of that from −1.83 to +1.23 eV, which reaches beyond those 1.5 eV. Within 1.5 eV of the Fermi level it is lowest (0.33) at +1.30 eV."]}, "run_times": {"this_property": ["Our DFT code, r²SCAN single point with density of states (10 atoms, 256 k-points, 1,575-point k-mesh for the density of states): 29 s on 16 vCPUs (Intel Xeon)."]}}